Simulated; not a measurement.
{"formula": "BiCuS3", "space_group": "Pnma", "property": "refractive index and optical absorption", "method": {"name": "r²SCAN by independent particles, moved to HSE06's gap, without excitons, local fields, phonons or spin–orbit coupling", "program": "dft", "known_error": "In our test on PbTe, whose gap spin–orbit coupling nearly closes, this method falsely made it a solar cell of 28% efficiency."}, "notes": ["Local fields, which are strong in a molecule or a molecular ion, would lower the index most along its bonds, and can halve the birefringence. If p, d or f levels of Bi form a band edge, spin–orbit coupling mixes them, which can shrink the spread between polarisations.", "The onsets share the error of HSE06's gap. In our tests on 56 compounds of Tl, Pb or Bi, HSE06 without spin–orbit coupling missed the measured gap by 0.5 eV on average, and was usually too wide.", "The remaining notes are on the crystal's structure and ground state.", "The ground state's two gaps alone don't show whether spin–orbit coupling has inverted the bands.", "r²SCAN puts Cu's and Ag's filled d levels too high, so such a compound's gap is typically 0.6 to 1.1 eV too narrow, and can close.", "With spin–orbit coupling a gap in r²SCAN is usually too narrow, unless the bands are inverted, so it needn't be nearer the real one than the gap without."], "caution": "Some of these results are doubtful; see the notes after them.", "structure": {"cell": {"a": 6.484, "b": 10.592, "c": 6.609}, "sites": [["Bi", "4a", 0, 0, 0], ["Cu", "4c", 0.1889, 0.25, 0.3977], ["S", "4c", 0.0471, 0.25, 0.0874], ["S", "8d", 0.08, 0.0699, 0.5824]], "relaxed_in": "r²SCAN", "starting_structure": "a calculated one from the Alexandria database"}, "values": {"refractive_index_at_long_wavelengths": 3.64, "electronic_permittivity": 13.3, "refractive_index_at_589_nm": 3.4, "refractive_index_at_589_nm_by_polarisation": {"along a": 3.56, "along b": 3.2, "along c": 3.83}, "birefringence_at_long_wavelengths": 1.15, "birefringence_at_589_nm": 0.629, "abbe_number": null, "onset_of_direct_absorption_at_1_per_μm_eV": 1.13, "onset_above_band_gap_eV": 0.33, "onset_of_direct_absorption_at_10_per_μm_eV": 1.52, "direct_absorption_at_589_nm_per_μm": 44, "efficiency_of_an_ideal_solar_cell_0.5_μm_thick_by_direct_absorption_percent": 20.3}, "ground_state": {"method": "r²SCAN", "program": "dft", "energy_above_hull_meV_per_atom": 108, "magnetic_order": "none"}, "notes_on_the_results": {"notes": ["Spin–orbit coupling takes much of HSE06's gap, so this spectrum, which lacks it, may be far from the real one.", "Every transition is moved up by 0.39 eV, which makes the least direct gap 1.09 eV, as in HSE06. The band gap in HSE06 is 0.80 eV, and without phonons nothing is absorbed between the two.", "The transition across r²SCAN's least direct gap, at Γ, is allowed: its Kane energy 2|p|²/m is 1.55 eV, as a mean over polarisations (0.00 along a, 4.7 along b and 0.00 along c). Another strong transition lies only 0.04 eV higher, and isn't counted.", "Some polarisation reaches 1 per μm at 1.10 eV, and at 1.57 eV all of them do, a spread of 0.47 eV. By axis, it is first reached at 1.57 eV along a, 1.10 eV along b and 1.14 eV along c.", "Up to 8 eV, the mean ε₂, smoothed by 0.1 eV, has peaks of 15 at 2.0 eV and 13 at 3.2 eV.", "Light of 589 nm lies above the direct gap, so the index there is the real part of a complex one, which we haven't tested and which can change fast with the wavelength. The mean index doesn't rise from 656 nm to 486, where it is 4.19 and 3.37, so it has no Abbe number.", "Sunlight (AM1.5G) offers 54.7 mA/cm² above the band gap of 0.80 eV, of which a film 500 nm thick on a mirror, with no reflection at its front, absorbs 43.4 by direct transitions. With only the radiative loss of a perfect absorber with that gap, a film's efficiency would be 20.3%.", "Spin–orbit coupling, which is left out, narrows the least direct gap by 0.83 eV, and may move the onsets by as much. A solar cell's efficiency could be far from this one.", "Spin–orbit coupling may invert these bands, which would make this spectrum's edge false."]}, "run_times": {"this_property": ["HSE06 single point with band energies (20 atoms, 54 k-points, bands at 5 k-points): 20 s on 32 vCPUs (AMD EPYC).", "HSE06 single point (20 atoms, 54 k-points): 28 s on 32 vCPUs (AMD EPYC).", "r²SCAN single point with independent-particle optics (20 atoms, 72 k-points, 189 bands, k·p interpolation between the k-points): 2.6 min on 4 vCPUs (AMD EPYC).", "r²SCAN single point with independent-particle optics (20 atoms, 72 k-points, 1 k-point for the optics, 29 empty bands): 55 s on 4 vCPUs (AMD EPYC).", "Together these used 40 vCPU-minutes."]}}